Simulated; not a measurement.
{"formula": "HfTiS6", "space_group": "Pm", "property": "band gap under pressure", "method": {"name": "r²SCAN+rVV10, from cells of slightly less and more volume with the shape and atoms relaxed, at 0 K", "program": "dft", "known_error": "In our tests of r²SCAN on nine mostly stiff crystals without moments, the gap's dE/d ln V was on average 1.0 eV from the measured one and its dE/dP 7 meV per GPa, though a soft crystal's error per GPa can be many times that."}, "notes": ["Its molecules, chains or layers are only weakly bound to one another, so the modulus, and any slope per GPa, is rough.", "The slopes leave out spin–orbit coupling, which can change them."], "caution": "Some of these results are doubtful; see the notes after them.", "values": {"gap_slope_with_pressure_meV_per_GPa": 7.3, "gap_slope_with_log_volume_eV": -0.29, "least_direct_gap_slope_with_log_volume_eV": -0.62, "hydrostatic_bulk_modulus_GPa": 39.5}, "structure": {"cell": {"a": 5.057, "b": 3.504, "c": 8.9, "beta": 97.42}, "sites": [["Hf", "1a", 0, 0, 0], ["Ti", "1b", 0.4307, 0.5, 0.693], ["S", "1a", 0.1906, 0, 0.5274], ["S", "1a", 0.4762, 0, 0.8937], ["S", "1a", 0.5918, 0, 0.525], ["S", "1b", 0.2493, 0.5, 0.1775], ["S", "1b", 0.8384, 0.5, 0.1812], ["S", "1b", 0.952, 0.5, 0.7899]], "relaxed_in": "r²SCAN+rVV10", "starting_structure": "a calculated one from the Open Quantum Materials Database"}, "ground_state": {"method": "r²SCAN+rVV10", "program": "dft", "energy_above_hull_meV_per_atom": 11, "band_gap_eV": 0.85, "band_gap_with_spin_orbit_eV": 0.84, "magnetic_order": "none"}, "notes_on_the_results": {"notes": ["With 2% less and more volume (steps of 0.02 in ln V), and the shape and atoms relaxed, the pressure changes by +0.87 and −0.71 GPa, which is a bulk modulus of 39.5 GPa. Each 1% of volume changes a by 0.26%, b by 0.13% and c by 0.61%, and the angles too.", "The r²SCAN+rVV10 gap changes by +7 meV when squeezed and by −5 meV when stretched, so dE/d ln V is −0.29 eV and dE/dP is 7.3 meV per GPa.", "The least direct gap changes by +14 meV when squeezed and by −11 meV when stretched, so its dE/d ln V is −0.62 eV and its dE/dP is 15.6 meV per GPa.", "A slope of under 1 eV in the volume is within the method's error, so even its sign is unsure.", "The remaining notes are on the crystal's structure and ground state.", "At its size, the gap in r²SCAN+rVV10 is typically 20 to 40% too narrow, by our tests, and can be under half the real one."]}, "run_times": {"this_property": ["r²SCAN+rVV10 relaxation in a fixed cell, 9 runs (8 atoms, 252 k-points): from 11 s (1 step) to 35 s (5 steps) on 16 vCPUs (AMD EPYC), summing to 2.9 min.", "r²SCAN+rVV10 single point with band energies, 3 runs (8 atoms, 150 k-points, bands at 77 k-points): 9 to 10 s each on 16 vCPUs (AMD EPYC), summing to 28 s.", "Together these used 54 vCPU-minutes."]}}